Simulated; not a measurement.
{"formula": "Ca2MgPN", "space_group": "P4/mmm", "property": "infrared spectrum", "method": {"name": "r²SCAN, from the harmonic vibrations at Γ and the Born charges", "program": "dft", "known_error": "In our tests of r²SCAN on 200 measured infrared and Raman lines of 41 crystals, half of the frequencies were within 1.6% and nine in ten within 7%, soft ones worst, but no intensity was compared with a measurement."}, "notes": ["By symmetry, the optical modes are 3A2u + 4Eu, seen in infrared spectra alone; and B2u, seen in neither.", "Only a few kinds of bond are examined in naming a mode's motion, so it may also stretch others.", "The lines are at their harmonic, transverse frequencies, and a negative one is imaginary. Stability away from Γ wasn't calculated. Intensities are areas, averaged over directions and for a mole of the formula as it's written. A relative one has the largest as 100, and is null where symmetry forbids the line. Brackets give the direction of the field that is absorbed. Only the main shares of the kinetic energy are given."], "caution": "Some of these results are doubtful; see the notes after them.", "structure": {"cell": {"a": 4.75, "c": 4.126}, "sites": [["Ca", "2e", 0, 0.5, 0.5], ["Mg", "1a", 0, 0, 0], ["P", "1c", 0.5, 0.5, 0], ["N", "1b", 0, 0, 0.5]], "relaxed_in": "r²SCAN", "starting_structure": "a calculated one from the Alexandria database"}, "values": {"infrared_active_lines": 7, "strongest_line_cm-1": null}, "ground_state": {"method": "r²SCAN", "program": "dft", "energy_above_hull_meV_per_atom": 62, "magnetic_order": "none"}, "notes_on_the_results": {"notes": ["In r²SCAN the gap is only 0.06 eV, under our limit of 0.1 eV, below which the response to a field may not be converged. So the spectrum's numbers are only as calculated, and the instability is unsure too. None but the number of lines counts as a value.", "The Born charges, as means over directions and each element's atoms, are 2.31 for Ca, 2.60 for Mg, −3.58 for P and −3.64 for N.", "An imaginary frequency means that in r²SCAN the crystal would distort along that vibration. Moving the atoms along the vibration at 45i cm⁻¹ would lower the space group to Amm2 or Pmm2, or further, depending on how its components are combined.", "The highest longitudinal wave lies at 625 cm⁻¹.", "The remaining notes are on the crystal's structure and ground state.", "In r²SCAN, a gap as narrow as this crystal's is often half the real one, or less."]}, "run_times": {"this_property": ["r²SCAN DFPT Γ-point phonons, permittivity and Born charges with their ground state (5 atoms, 384 k-points, 1,300-point k-mesh for the density and further k-points of its own for the field's response): 52 s on 16 vCPUs (Intel Xeon)."]}}